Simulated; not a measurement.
{"formula": "AgCu3Cr4O12", "space_group": "Im-3", "property": "altermagnetism and spin splitting", "method": {"name": "r²SCAN+U (U = 3 eV on Cu and 1 eV on Cr)", "program": "dft", "known_error": "Its classing of a given order agreed with a second analysis for all 137 antiferromagnets in our tests, so it is as sure as the calculated order and structure."}, "notes": ["These values belong to the calculated collinear order, which may well not be the real one, and another order would have others.", "The remaining notes are on the crystal's structure and ground state.", "r²SCAN+U can choose the wrong magnetic order, or give one to a crystal that really has none."], "caution": "The crystal's structure or ground state is in some doubt; see the notes after the results.", "values": {"is_altermagnet": false, "largest_spin_moment_within_a_sphere_μB": 2.06}, "structure": {"cell": {"a": 7.234}, "sites": [["Ag", "2a", 0, 0, 0], ["Cu", "6b", 0, 0.5, 0.5], ["Cr", "8c", 0.25, 0.25, 0.25], ["O", "24g", 0, 0.1773, 0.3136]], "relaxed_in": "r²SCAN+U (U = 3 eV on Cu and 1 eV on Cr)", "starting_structure": "a calculated one from the Alexandria database"}, "ground_state": {"method": "r²SCAN+U", "program": "dft", "energy_above_hull_meV_per_atom": 82, "magnetic_order": "antiferromagnetic", "kind_of_order_is_decided_in_this_method": false}, "notes_on_the_results": {"notes": ["In the calculated order, spins are opposed in 1/3 of the Cr–Cr pairs at 3.62 Å and in 2/3 at 5.12 Å. The real crystal's pattern can be another.", "It isn't an altermagnet, since a translation takes one spin's atoms to the other's, which makes the two spins' bands the same at every k-point. None of the orders that were searched is one.", "The remaining notes are on the crystal's structure and ground state.", "The magnetic order is undecided, since the states that were compared may fill their orbitals differently.", "In its magnetic order, a distortion strains the crystal by up to 0.9%, which is averaged out in the structure that is given.", "The crystal comes out as a metal with its U, which suits insulators: a U favours moments, and an order of charges or orbitals that would open a gap can be missed."]}}